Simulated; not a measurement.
{"formula": "V6ZnGa", "space_group": "Amm2", "property": "magnetic ground state among collinear orders", "method": {"name": "r²SCAN", "program": "dft", "known_error": "On metals of V to Ni other than oxides and halides in our tests, it told rightly whether a magnet has a net moment or is an antiferromagnet in 82 of 96, made strong magnets' net moments 14% too large on average, and gave moments to 13 of 22 that have no magnetic order. Its competing phases and elements may have used any of our builds. Put on one zero, their energies agreed within 0.13 meV per atom in nine of ten, but about one magnetic run in fifty ended in another state."}, "notes": ["The moments are spins alone, and a site's is that within a sphere whose radius is about 0.4 of its atom's shortest bond.", "A label such as V3 counts that element's sites, in the structure's order.", "Plain r²SCAN's moments in the antiferromagnetic metals that we tested were about right where the measured ones are large, but 1 to 2 μB too high where those are about 2 μB or less. Plain r²SCAN also gives moments, small or large, to many metals that have no magnetic order."], "caution": "Some of these results are doubtful; see the notes after them.", "structure": {"cell": {"a": 4.292, "b": 5.73, "c": 8.778}, "sites": [["V", "2a", 0, 0, 0], ["V", "2b", 0.5, 0, 0.2641], ["V", "4d", 0, 0.2475, 0.739], ["V", "4e", 0.5, 0.2458, 0.5281], ["Zn", "2a", 0, 0, 0.4796], ["Ga", "2b", 0.5, 0, 0.7877]], "relaxed_in": "r²SCAN", "starting_structure": "a calculated one from the Alexandria database"}, "values": {"magnetic_order": "antiferromagnetic", "kind_of_order_is_decided_in_this_method": true, "net_moment_μB_per_formula_unit": 0.0, "site_moments_μB": {"V3": [0.86, -0.86], "V4": [0.55, -0.55]}, "list_of_orders": [{"order": "the ground state's order (spins opposed in all of the V4–V4 pairs at 2.77 Å)", "energy_meV_per_magnetic_atom": -8.1}, {"order": "no moments", "energy_meV_per_magnetic_atom": 0}]}, "ground_state": {"method": "r²SCAN", "program": "dft", "energy_above_hull_meV_per_atom": 44}, "notes_on_the_results": {"notes": ["By their coarse meshes of k-points, the list's energies can be several meV off.", "Spins are opposed in all of the V4–V4 pairs at 2.82 Å and in none of the V3–V4 pairs at 2.83 Å. The spins form (011) layers 1.0 to 1.4 Å apart, two up and two down. DFT often gives a metal weak moments that the real one lacks, so this one's may not be real.", "This is the lowest state found from 13 collinear starts. The list's distances and energies, per magnetic atom, are from rougher runs with fewer k-points, on the structure relaxed from parallel spins. With the two compared states relaxed and with the full k-points, this state lies 9.7 meV per magnetic atom below the state without moments. The atoms that count as magnetic here are 2/3 of the V."]}}